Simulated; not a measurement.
{"formula": "MgO", "space_group": "Fm-3m", "property": "a dopant's or impurity's charge states, levels and formation energy", "of": {"defect": "interstitial N"}, "series": ["Guests between the atoms in MgO (Fm-3m)", "N between the atoms in different crystals"], "results": {"r²SCAN": {"method": {"name": "r²SCAN supercell at one k-point, searched from several starting structures in PBEsol, with more supplied afterwards, corrected for its size, and set against HSE06's band edges, with the energies of the states that are stable or nearly so from a larger supercell of 160 atoms", "program": "VASP 6.6.1 for the supercells and the alignment of the band edges, and our DFT code for the host's permittivities, gap in HSE06 and competing phases, with our own scripts for the search, the relaxations and the size correction", "known_error": "As it's run here, against 10 measured levels of interstitials (all in Si or Ge), this method was 0.08 eV off on average, or 7% of the gap (18% at worst), where guessing mid-gap is 27% off. Any that it didn't find in the gap (2) count as at its edge. That passed our mark. The tests of the method as it's run here weren't blind: the calculation, and our rules for which values count, were refined after results on those cases had been seen, though nothing was fitted to them. Formation energies were checked only for 8 interstitial 3d metals in Si, and were 0.43 eV (16%) from measured ones on average, and mostly too low.", "formation_energies": "They are VASP's, all raised by 0.12 eV, which is our DFT code's difference from it on single points at a charge of 0, each with its own elements. That is because VASP's PAW files here are lighter. At a charge of +3 the shifted energy still lies about 0.17 eV above our DFT code's."}, "values": {"host_band_gap_in_HSE06_eV": 6.54, "stable_charges": [3, 1, 0, -1, -3], "further_charges_may_be_stable": true, "transition_levels": [{"charges": "+3/+1", "above_valence_band_eV": 0.35, "below_conduction_band_eV": 6.19}, {"charges": "+1/0", "above_valence_band_eV": 2.48, "below_conduction_band_eV": 4.06}, {"charges": "0/-1", "above_valence_band_eV": 3.94, "below_conduction_band_eV": 2.6}, {"charges": "-1/-3", "above_valence_band_eV": 5.8, "below_conduction_band_eV": 0.74}], "formation_energy_with_fermi_level_at_valence_band_top_eV": {"+3": 4.3, "+2": 4.79, "+1": 5.0, "0": 7.48, "-1": 11.42, "-2": 17.65, "-3": 23.02}, "formation_energy_with_fermi_level_in_mid_gap_eV": 7.48, "growth_for_these_energies": {"favours_the_defect": "most", "chemical_potentials_from_elements_at_0_K_eV": {"N": -1.03}, "in_equilibrium_with": ["N₂ gas at 1000 K and 1 bar"]}, "unpaired_electrons": {"+3": 0, "+1": 2, "0": 1, "-1": 0, "-3": 0}}, "bader_charges": {"method": "Bader's partition of r²SCAN's density in our DFT code, on VASP's structures and spins, in units of e. They are usually much smaller than formal charges.", "by_the_cell's_charge": {"+3": {"guest": 0.28, "nearest_neighbours": [{"element": "O", "count": 3, "mean_charge": -1.02, "in_the_perfect_crystal": -1.74}]}, "+1": {"guest": -0.34, "nearest_neighbours": [{"element": "O", "count": 1, "mean_charge": -0.81, "in_the_perfect_crystal": -1.74}]}, "0": {"guest": -0.83, "nearest_neighbours": [{"element": "O", "count": 1, "mean_charge": -1.0, "in_the_perfect_crystal": -1.74}]}, "−1": {"guest": -1.4, "nearest_neighbours": [{"element": "O", "count": 1, "mean_charge": -1.17, "in_the_perfect_crystal": -1.74}]}, "−3": {"guest": -2.46, "nearest_neighbours": [{"element": "Mg", "count": 6, "mean_charge": 1.72, "in_the_perfect_crystal": 1.74}]}}}, "second_code": {"method": "Our DFT code repeated the stable states in r²SCAN as single points on VASP's structures and spins, with its own PAW files and its own energies of the elements. It then searched each for a lower electronic state, with the spin free and the atoms held. The structures, the band edges, any change in a larger supercell and any hydrogen-like estimate are taken from the first calculation, so those aren't checked.", "levels_above_valence_band": {"(+3/+1)": {"VASP_eV": 0.35, "dft_eV": 0.41, "difference_as_percent_of_the_gap": 0.9}, "(+1/0)": {"VASP_eV": 2.48, "dft_eV": 2.54, "difference_as_percent_of_the_gap": 0.9}, "(0/−1)": {"VASP_eV": 3.94, "dft_eV": 3.94, "difference_as_percent_of_the_gap": 0.0}, "(−1/−3)": {"VASP_eV": 5.8, "dft_eV": 5.76, "difference_as_percent_of_the_gap": -0.5}}, "formation_energy_from_the_elements_in_mid_gap": {"VASP_eV": 6.33, "dft_eV": 6.45, "difference_as_percent": 1.9}, "search_by_charge": {"+3": "It found no state more than 0.05 eV lower.", "+1": "It found no state more than 0.05 eV lower.", "0": "It found no state more than 0.05 eV lower.", "−1": "It found no state more than 0.05 eV lower.", "−3": "It found no state more than 0.05 eV lower."}}, "g0w0": {"method": "Our DFT code ran G₀W₀ from r²SCAN, without spin–orbit coupling, on the host's own cell, with a k-mesh of 5×5×5, and on the defect's closed shells, with the supercell's 78 sites and one k-point. A closed shell's quasiparticle gives the level with the atoms held, and our own code corrects that for the cell's size, taking its charge as a point. VASP's energy of the relaxation that follows is added where an electron leaves, and subtracted where one arrives. A level that takes several electrons at once is the mean of its steps. These levels weren't converged in the cell's size or checked against measurements, and a d or f level can depend strongly on the functional from which G₀W₀ starts.", "host's_gap_eV": 8.15, "levels": {"(0/−1)": {"r²SCAN's_level_as_percent_of_HSE06's_gap": 60, "G₀W₀'s_level_above_its_valence_band_eV": 4.63, "as_percent_of_its_gap": 57, "steps": [{"from_charge": -1, "to_charge": 0, "G₀W₀'s_level_with_the_atoms_held_eV": 3.2, "r²SCAN's_relaxation_energy_eV": 1.43}]}}}}, "HSE06": {"method": {"name": "HSE06 supercell at one k-point, with the atoms relaxed from where r²SCAN left them after a search in PBEsol, and from the structures that were supplied afterwards, and corrected for its size, with r²SCAN's changes of energy in a larger supercell of 160 atoms", "program": "Our DFT code, after the semilocal runs in VASP 6.6.1, with our own scripts for the search, the relaxations and the size correction", "known_error": "As it's run here, against 9 measured levels of interstitials (all in Si or Ge), this method was 0.13 eV off on average, or 12% of the gap (28% at worst), where guessing mid-gap is 26% off. Any that it didn't find in the gap (2) count as at its edge. That missed our pass mark, since it lacked over a fifth of the levels. It gave no value for 1 more. The tests of the method as it's run here weren't blind: the calculation, and our rules for which values count, were refined after results on those cases had been seen, though nothing was fitted to them."}, "values": {"host_band_gap_eV": 6.54, "stable_charges": [3, 1, 0, -1, -3], "further_charges_may_be_stable": true, "transition_levels": [{"charges": "+3/+1", "above_valence_band_eV": 0.6, "below_conduction_band_eV": 5.93}, {"charges": "+1/0", "above_valence_band_eV": 2.39, "below_conduction_band_eV": 4.15}, {"charges": "0/-1", "above_valence_band_eV": 3.85, "below_conduction_band_eV": 2.69}, {"charges": "-1/-3", "above_valence_band_eV": 5.73, "below_conduction_band_eV": 0.81}], "capture_of_a_carrier": {"charge_before": -1, "captures": "hole", "zero_phonon_line_eV": 3.85, "relaxation_energy_eV": 1.62, "mean_phonon_energy_meV": 90, "huang_rhys_factor": 18.1, "classical_barrier_to_nonradiative_capture_eV": 0.76, "emission_peak_if_radiative_eV": 2.23, "emission_width_at_300_K_eV": 0.93}}}, "DD-RSH-CAM": {"method": {"name": "DD-RSH-CAM supercell at one k-point, with the atoms relaxed from where r²SCAN left them after a search in PBEsol, and from the structures that were supplied afterwards, and corrected for its size, with r²SCAN's changes of energy in a larger supercell of 160 atoms", "program": "Our DFT code, after the semilocal runs in VASP 6.6.1, with our own scripts for the search, the relaxations and the size correction", "known_error": "As it's run here, against 9 measured levels of interstitials (all in Si or Ge), this method was 0.23 eV off on average, or 20% of the gap (54% at worst), and mostly too high, where guessing mid-gap is 26% off. Any that it didn't find in the gap (2) count as at its edge. That missed our pass mark, since it lacked over a fifth of the levels. It gave no value for 1 more. The tests of the method as it's run here weren't blind: the calculation, and our rules for which values count, were refined after results on those cases had been seen, though nothing was fitted to them."}, "values": {"host_band_gap_eV": 8.53, "stable_charges": [3, 1, 0, -1, -3], "further_charges_may_be_stable": true, "transition_levels": [{"charges": "+3/+1", "above_valence_band_eV": 2.01, "below_conduction_band_eV": 6.52}, {"charges": "+1/0", "above_valence_band_eV": 3.79, "below_conduction_band_eV": 4.73}, {"charges": "0/-1", "above_valence_band_eV": 5.32, "below_conduction_band_eV": 3.2}, {"charges": "-1/-3", "above_valence_band_eV": 7.03, "below_conduction_band_eV": 1.49}], "capture_of_a_carrier": {"charge_before": 1, "captures": "electron", "zero_phonon_line_eV": 4.73, "relaxation_energy_eV": 1.62, "mean_phonon_energy_meV": 144, "huang_rhys_factor": 11.2, "classical_barrier_to_nonradiative_capture_eV": 1.5, "emission_peak_if_radiative_eV": 3.12, "emission_width_at_300_K_eV": 1.14}}}}, "formation_energy_from_the_elements_in_mid_gap": {"about": "The guest comes from its element at 0 K, and any atom that it replaces returns to its own, so no compound limits their chemical potentials. The Fermi level is in the middle of HSE06's gap, and each method has its own lowest charge there. The elements have r²SCAN's structures and magnetic orders in each method, but for weak moments and moves worth under 0.05 eV, and any change that r²SCAN found in a larger supercell is added in each. Unless it's noted otherwise, the r²SCAN and rev-vdW-DF2 values are VASP's, shifted by our DFT code's difference from it on single points in r²SCAN. The HSE06 value comes from the same code and supercells as its levels, with no dispersion forces. The rev-vdW-DF2 value comes from single points in VASP on r²SCAN's structures and spins, at each charge within 0.5 eV of the lowest in r²SCAN. HSE06's and rev-vdW-DF2's formation energies haven't been checked against measurements.", "r²SCAN": {"program": "VASP, shifted towards our DFT code", "charge": 0, "energy_eV": 6.45}, "HSE06": {"program": "our DFT code", "charge": 0, "energy_eV": 6.47, "by_charge_with_fermi_level_at_valence_band_top_eV": {"+3": 2.87, "+1": 4.08, "0": 6.47, "−1": 10.32, "−3": 21.77}}, "rev-vdW-DF2": {"program": "VASP, shifted towards our DFT code", "charge": 0, "energy_eV": 6.45}, "agreement": {"on_the_sign": "they agree", "spread_eV": 0.02, "spread_as_percent_of_the_mean_size": 0}}, "explaining_quantities": {"about": "These are for the first supercell, and the charges that came out stable, except those whose energy is only an estimate. Each functional relaxes from the last one's structure, and stops once it's predicted to gain under 8 meV more (16 in r²SCAN, after its first step), so distances may be a few hundredths of an Å off its own minimum, or still the last one's. One k-point can split bonds that should be equal, by as much as 6% for a soft centre in a narrow gap, and so a splitting of that size doesn't show a real distortion. A guest's move off its site may be false too. Orbitals are Kohn–Sham ones at the supercell's one k-point, which misses the band edges, and count from that functional's own valence-band top with no correction for the cell's charge, so they aren't transition levels. The nearest atoms needn't all be bonded.", "host_band_edges_on_r²SCAN's_structure_with_the_mean_potentials_aligned": {"r²SCAN": {"valence_band_top_eV": 0.0, "conduction_band_bottom_eV": 5.66}, "HSE06": {"valence_band_top_eV": -0.84, "conduction_band_bottom_eV": 5.7}}, "host_static_permittivity_in_r²SCAN_principal_values": [9.8, 9.8, 9.8], "r²SCAN": {"moments_and_shares": "within VASP's atomic spheres", "by_charge": {"+3": {"no_atom_moved_in_this_functional": true, "nearest_atoms_Å": {"O": [1.43, 1.43, 1.43], "Mg": [1.87]}, "largest_move_of_a_host_atom_Å": 1.01, "the_cell's_moment_μB": 0, "highest_filled_orbital": {"eV": -0.21, "percent_on_the_guest": 6}, "lowest_empty_orbital": {"eV": 4.88, "percent_on_the_guest": 37}}, "+1": {"no_atom_moved_in_this_functional": true, "nearest_atoms_Å": {"O": [1.26], "Mg": [2.03, 2.04, 2.04]}, "largest_move_of_a_host_atom_Å": 0.7, "the_cell's_moment_μB": 2, "moment_on_the_guest_μB": 0.85, "highest_filled_orbital": {"eV": -0.17, "percent_on_the_guest": 13}, "lowest_empty_orbital": {"eV": 1.8, "percent_on_the_guest": 49}}, "0": {"no_atom_moved_in_this_functional": true, "nearest_atoms_Å": {"O": [1.35], "Mg": [1.95, 1.98, 2.03]}, "largest_move_of_a_host_atom_Å": 0.78, "the_cell's_moment_μB": 1, "moment_on_the_guest_μB": 0.45, "highest_filled_orbital": {"eV": 1.89, "percent_on_the_guest": 49}, "lowest_empty_orbital": {"eV": 3.07, "percent_on_the_guest": 52}}, "-1": {"no_atom_moved_in_this_functional": true, "nearest_atoms_Å": {"O": [1.46], "Mg": [1.91, 1.92, 2.03]}, "largest_move_of_a_host_atom_Å": 0.93, "the_cell's_moment_μB": 0, "highest_filled_orbital": {"eV": 2.8, "percent_on_the_guest": 48}, "lowest_empty_orbital": {"eV": 6.49, "percent_on_the_guest": 1}}, "-3": {"nearest_atoms_Å": {"Mg": [2.03, 2.03, 2.04, 2.04, 2.07, 2.07]}, "largest_move_of_a_host_atom_Å": 3.16, "the_cell's_moment_μB": 0, "highest_filled_orbital": {"eV": 3.0, "percent_on_the_guest": 0}, "lowest_empty_orbital": {"eV": 6.59, "percent_on_the_guest": 1}}}}, "HSE06": {"moments_and_shares": "Hirshfeld's and Voronoi's, in our DFT code", "by_charge": {"+3": {"nearest_atoms_Å": {"O": [1.4, 1.4, 1.4], "Mg": [1.87]}, "largest_move_of_a_host_atom_Å": 1.0, "the_cell's_moment_μB": 0, "highest_filled_orbital": {"eV": -0.09, "percent_on_the_guest": 15}, "lowest_empty_orbital": {"eV": 6.63, "percent_on_the_guest": 10}}, "+1": {"nearest_atoms_Å": {"O": [1.22], "Mg": [2.05, 2.06, 2.06]}, "largest_move_of_a_host_atom_Å": 0.67, "the_cell's_moment_μB": 2, "moment_on_the_guest_μB": 1.05, "highest_filled_orbital": {"eV": -0.17, "percent_on_the_guest": 14}, "lowest_empty_orbital": {"eV": 3.34, "percent_on_the_guest": 52}}, "0": {"nearest_atoms_Å": {"O": [1.32], "Mg": [1.94, 1.98, 2.05]}, "largest_move_of_a_host_atom_Å": 0.75, "the_cell's_moment_μB": 1, "moment_on_the_guest_μB": 0.55, "highest_filled_orbital": {"eV": 1.93, "percent_on_the_guest": 51}, "lowest_empty_orbital": {"eV": 4.49, "percent_on_the_guest": 54}}, "-1": {"nearest_atoms_Å": {"O": [1.44], "Mg": [1.91, 1.91, 2.02]}, "largest_move_of_a_host_atom_Å": 0.91, "the_cell's_moment_μB": 0, "highest_filled_orbital": {"eV": 2.71, "percent_on_the_guest": 50}, "lowest_empty_orbital": {"eV": 7.39, "percent_on_the_guest": 1}}, "-3": {"nearest_atoms_Å": {"Mg": [2.03, 2.03, 2.04, 2.04, 2.07, 2.07]}, "largest_move_of_a_host_atom_Å": 3.16, "the_cell's_moment_μB": 0, "highest_filled_orbital": {"eV": 2.83, "percent_on_the_guest": 0}, "lowest_empty_orbital": {"eV": 7.47, "percent_on_the_guest": 1}}}}, "DD-RSH-CAM": {"moments_and_shares": "Hirshfeld's and Voronoi's, in our DFT code", "by_charge": {"+3": {"nearest_atoms_Å": {"O": [1.38, 1.38, 1.38], "Mg": [1.88]}, "largest_move_of_a_host_atom_Å": 0.99, "the_cell's_moment_μB": 0, "highest_filled_orbital": {"eV": 0.04, "percent_on_the_guest": 19}, "lowest_empty_orbital": {"eV": 8.83, "percent_on_the_guest": 4}}, "+1": {"nearest_atoms_Å": {"O": [1.21], "Mg": [2.06, 2.07, 2.07]}, "largest_move_of_a_host_atom_Å": 0.68, "the_cell's_moment_μB": 2, "moment_on_the_guest_μB": 1.11, "highest_filled_orbital": {"eV": -0.23, "percent_on_the_guest": 0}, "lowest_empty_orbital": {"eV": 5.96, "percent_on_the_guest": 53}}, "0": {"nearest_atoms_Å": {"O": [1.31], "Mg": [1.95, 1.98, 2.06]}, "largest_move_of_a_host_atom_Å": 0.74, "the_cell's_moment_μB": 1, "moment_on_the_guest_μB": 0.59, "highest_filled_orbital": {"eV": 2.05, "percent_on_the_guest": 53}, "lowest_empty_orbital": {"eV": 7.16, "percent_on_the_guest": 54}}, "-1": {"nearest_atoms_Å": {"O": [1.43], "Mg": [1.92, 1.92, 2.02]}, "largest_move_of_a_host_atom_Å": 0.91, "the_cell's_moment_μB": 0, "highest_filled_orbital": {"eV": 2.95, "percent_on_the_guest": 52}, "lowest_empty_orbital": {"eV": 9.43, "percent_on_the_guest": 1}}, "-3": {"nearest_atoms_Å": {"Mg": [2.03, 2.04, 2.04, 2.05, 2.07, 2.08]}, "largest_move_of_a_host_atom_Å": 3.17, "the_cell's_moment_μB": 0, "highest_filled_orbital": {"eV": 2.7, "percent_on_the_guest": 0}, "lowest_empty_orbital": {"eV": 9.51, "percent_on_the_guest": 1}}}}}, "structure": {"host": {"relaxed_in": "r²SCAN", "relaxed_by": "our DFT code", "cell": {"a": 4.204}, "sites": [["Mg", "4a", 0, 0, 0], ["O", "4b", 0.5, 0.5, 0.5]], "starting_structure": "a measured one from the Crystallography Open Database"}, "defect_in_r²SCAN": {"supercell_vectors_Å": [[-6.306, 4.204, 6.306], [-6.306, -6.306, 4.204], [6.306, 4.204, 6.306]], "the_16_nearest_atoms_from_the_guest_by_charge_Å": {"+3": [["O", 1.37, -0.29, 0.29], ["O", -0.29, 1.37, 0.29], ["O", -0.29, -0.29, -1.37], ["Mg", -1.09, -1.08, 1.07], ["Mg", -0.49, 1.75, -1.75], ["Mg", 1.75, 1.75, 0.47], ["Mg", 1.75, -0.48, -1.75], ["O", -0.51, -0.49, 2.74], ["O", -0.51, -2.75, 0.5], ["O", -2.76, -0.5, 0.49], ["O", 1.65, 1.65, -1.65], ["Mg", 1.58, -0.49, 2.68], ["Mg", -0.5, 1.58, 2.68], ["Mg", -0.5, -2.68, -1.58], ["Mg", 1.57, -2.69, 0.49], ["Mg", -2.7, 1.58, 0.48]], "+1": [["O", 0.75, 0.71, -0.73], ["Mg", -1.98, 0.31, -0.32], ["Mg", 0.33, 0.31, 1.98], ["Mg", 0.33, -1.99, -0.32], ["O", -1.8, 0.32, 1.81], ["O", -1.8, -1.82, -0.33], ["O", 0.34, -1.82, 1.8], ["Mg", 0.34, 2.62, -0.34], ["Mg", 0.34, 0.32, -2.63], ["Mg", 2.65, 0.32, -0.34], ["O", 0.34, 2.4, 1.75], ["O", -1.75, 2.4, -0.33], ["O", -1.75, 0.32, -2.41], ["O", 0.34, -1.76, -2.41], ["O", 2.42, 0.32, 1.75], ["O", 2.42, -1.76, -0.33]], "0": [["O", 0.9, 0.63, -0.8], ["Mg", -1.9, 0.24, -0.35], ["Mg", 0.4, 0.21, 1.92], ["Mg", 0.37, -1.97, -0.29], ["Mg", 0.4, 2.48, -0.36], ["O", -1.78, 0.24, 1.83], ["O", -1.77, -1.92, -0.33], ["Mg", 0.38, 0.26, -2.6], ["O", 0.39, -1.94, 1.84], ["Mg", 2.69, 0.25, -0.32], ["O", -1.71, 2.36, -0.35], ["O", 0.4, 2.34, 1.75], ["O", -1.72, 0.25, -2.46], ["O", 0.39, -1.83, -2.42], ["O", 2.51, 0.25, 1.77], ["Mg", -1.71, -1.85, 1.77]], "-1": [["O", 1.02, -0.28, -1.0], ["Mg", -1.88, -0.08, -0.36], ["Mg", 0.37, -0.07, 1.88], ["Mg", 0.35, 1.97, -0.33], ["Mg", 0.36, -2.08, -0.35], ["O", -1.82, -0.07, 1.83], ["Mg", 0.31, -0.07, -2.68], ["Mg", 2.7, -0.07, -0.3], ["O", -1.81, 2.09, -0.37], ["O", 0.39, 2.09, 1.82], ["O", 0.39, -2.22, 1.79], ["O", -1.79, -2.23, -0.38], ["O", -1.76, -0.09, -2.51], ["O", 2.52, -0.08, 1.76], ["Mg", -1.72, 2.01, 1.73], ["O", 0.36, 2.02, -2.5]], "-3": [["Mg", -0.04, -0.05, -2.03], ["Mg", 0.03, 2.03, 0.06], ["Mg", -0.01, 0.02, 2.04], ["Mg", 0.0, -2.04, -0.01], ["Mg", 2.07, -0.01, -0.05], ["Mg", -2.07, 0.04, 0.0], ["O", 2.09, 0.06, 2.08], ["O", -2.1, -2.09, -0.04], ["O", -0.01, -2.12, 2.1], ["O", 2.1, -2.15, -0.03], ["O", -2.14, 0.0, 2.12], ["O", 0.01, 2.16, 2.11], ["O", -0.01, -2.12, -2.16], ["O", 2.15, 2.16, -0.02], ["O", -2.14, 0.0, -2.17], ["O", -2.31, 2.05, 0.14]]}}}, "notes": {"on all the methods": ["Charges from +3 to −3 were calculated, in a supercell of 78 atoms whose images lie 9.9 Å apart. There, at one mean-value k-point, away from Γ, VASP relaxed 191 defect structures with PBEsol, and then, with r²SCAN, the best at each charge that the defect held. A relaxation stops, often at its first step in the second functional, once it is predicted to gain under 4 meV more in the first or 8 meV in the second (16 after its first step), and that gain is counted. One that runs out of steps may have up to 50 meV left. The size correction (after Kumagai and Oba) uses a static permittivity of 9.8. Of the structures in PBEsol, 144 began from random places, at charges of +3, +2, +1, 0, −1, −2 and −3, and 44 of these came to no usable end. An earlier best structure at each such charge was also relaxed further in PBEsol, towards a tolerance of 0.2 meV. Where PBEsol left other forms near the best there, the lowest few were relaxed in r²SCAN too. Last, twelve in PBEsol began from the best structure of a nearby charge. That stage, with its finds carried to nearby charges, lowered the first supercell's own state by 0.71 eV at +3. After all that, two more structures were supplied, since other runs of ours suggested a lower state or a further stable charge. At −2 and −3 there were two that we had reached by relaxations, at this charge or others, from a starting structure with the guest in a host atom's place and that atom beside it. Each was relaxed in r²SCAN in the first supercell and, if it was sound there, in the larger one, which decides. That lowered r²SCAN's own state by 0.73 eV at −2 and 1.27 eV at −3. Each form that we had reached so was also tried in PBEsol at any nearby charge where it seemed promising, and only the best were supplied.", "But for what was supplied, only its likeliest places and some random ones were calculated, so a lower one may have been missed.", "A guest that takes a host atom's site, and leaves that atom between the others, can count as this defect too, but the search often misses such forms. The values aren't compared with those of the two as separate defects, which may cost less.", "At a charge of −3 it has in effect taken one O's site in the first supercell, so the atom without a site is the host's.", "Only the nearest neighbours are listed, so longer bonds may be left out.", "Every value leaves out spin–orbit coupling, which in r²SCAN hardly changes the host's gap.", "The host was relaxed with its symmetry kept. On a coarser k-mesh that both codes took, VASP's gap with the supercell's PAW files differs from our DFT code's in HSE06 by −0.033 eV (−0.5%), and in DD-RSH-CAM by −0.105 eV (−1.2%). The conduction-band bottom is set by our DFT code's gap, so depths below it from VASP's cells would change by as much against VASP's own.", "DD-RSH-CAM's share of exact exchange comes from the electronic permittivity in r²SCAN, and wasn't made self-consistent. Fitted to the screening in the random-phase approximation on r²SCAN's bands, its inverse range is 1.47 Å⁻¹.", "The search can still miss a lower structure. In 91 settled defects of a random sample, twelve further random starting structures at each charge that they held lowered the least energy at some Fermi level by over 0.1 eV in 11, in r²SCAN's first supercell. The median of those falls was 0.4 eV (17% of the gap), and the largest 1.9 eV. Counting unstable charges too, 27 of 424 states fell by over 0.1 eV. This record's search had one more round than was tested there, and how often that still misses a structure wasn't measured.", "To scale any error here, 0.1 eV is 1.5% of this crystal's gap in HSE06. The tests and other runs of ours that the methods' notes cite mostly used earlier builds of the programs."], "on r²SCAN": ["Aligned by the mean electrostatic potential, HSE06's valence-band top lies 0.84 eV below r²SCAN's, and its conduction-band bottom 0.04 eV above r²SCAN's, whose gap is 5.66 eV with the supercell's settings. Unless it is said below, a deep level stays put while those edges move, so its depth changes by that edge's shift.", "With r²SCAN, VASP also relaxed the states that are stable or nearly so in a larger supercell, of 160 atoms whose images lie 12.6 Å apart, and corrected them likewise. That changed their energies by −0.08 eV at +3, −0.05 eV at +1, −0.04 eV at 0, −0.04 eV at −1, −0.06 eV at −2 and −0.22 eV at −3. One more state was run in that cell, but at a charge of +2, a carrier that was held in the first cell didn't stay localised there by our test, which can be too strict, so its energy is less sure. The results include those changes, while the structures and the relaxation that follows a capture are the first cell's. Any other charge takes the change of the nearest one that was repeated.", "The level (+3/+1) takes more than one electron at once (negative U), and there the charge +2 lies 0.14 eV higher. The level (−1/−3) takes more than one electron at once (negative U), and there the charge −2 lies 0.43 eV higher.", "At a charge of −3, it has 6 Mg at 2.03 to 2.07 Å, and one O atom has moved 3.2 Å away from it. At a charge of −1, it has 1 O at 1.46 Å, and one O atom has moved 0.9 Å away from it. At a charge of 0, with one unpaired electron and 83% of the atoms' spin on one N and one O, it has 1 O at 1.35 Å, and one O atom has moved 0.8 Å away from it. At a charge of +1, with two unpaired electrons and 80% of the atoms' spin on one N and one O, it has 1 O at 1.26 Å.", "From its element at 0 K, whatever else that would form, it costs 1.03 eV less.", "Of that relaxation, 0.51 eV is the correction for the cell's size, mostly for the ions' polarisation beyond it. The motion and its forces are only those within the cell. By the forces that set off that motion, the phonons' mean energy is 83 meV, and so the Huang–Rhys factor is 17. That makes the band 0.81 eV wide at half its height in the cold, and 0.84 eV at 300 K. The two states' parabolas cross 1.1 eV up, which is the classical barrier to capture without light. Any error in HSE06's gap passes into these energies. Stiff modes rule the phonons' mean energy, so the Huang–Rhys factor is a lower bound. The hole is taken from its band's edge, though by this method it first traps itself in this crystal, by 0.33 eV, which would lower the zero-phonon line by as much. In our tests of an earlier version of this method in GaN, emission peaks were 0.15 to 0.9 eV too low, or 4 to 26% of its gap.", "The study stops at a charge of +3, though the defect may have more electrons to lose. So a level may be missing, and the formation energy too high where the Fermi level is low.", "N₂ is taken as no richer than at 1000 K and 1 bar, and all else is at 0 K.", "The size correction reaches 2.2 eV in the first supercell, so the energy at a charge of +3 and −3 is less sure. The level (+3/+1) lies inside r²SCAN's own valence band, and would leave the gap if it moved with that edge to HSE06's. By this method, the last hole at a charge of +3 is bound hardly more deeply, if at all, than one that traps itself in the perfect crystal, which gains 0.33 eV with its self-interaction avoided. So it may belong or pass to the host, and that charge may not be stable. HSE06 often makes so wide a gap too narrow, by a few tenths of an eV or, in the widest, by over 2 eV, so levels may lie further from one edge or both than is given, and one just inside the true gap may be missed. The edges' error also passes into the formation energies of charged states, and of those with a shallow or localised carrier.", "The chemical potentials rest on energies at 0 K in r²SCAN, by our DFT code, of the elements, the host and any competing phases, each relaxed within its symmetry and searched for lower magnetic states in small cells. Those phases were picked from lists of known and predicted crystals by earlier calculations and learned potentials' estimates, so one may have been missed. Unmeasured cells that seem to be only the host with a little of the guest weren't counted."], "on HSE06": ["Our DFT code then relaxed the perfect cell and nine of the defect's structures in HSE06, on the same lattice. The perfect cell's atoms hardly moved. The valence-band top is the perfect cell's highest level, moved by HSE06's step from its k-point to the true top, and the gap of 6.5 eV is HSE06's by our DFT code.", "At each structure's end our DFT code searched for a lower electronic state, with the net spin free. The atoms were held in that search, so it can miss a state that is lower only once they have moved. For the states that count it found none more than 0.03 eV lower.", "Last, this hybrid relaxed the defect straight from each supplied structure. At −2 and −3 that gave the state that counts, whose gain on relaxing is from there.", "With r²SCAN, VASP also relaxed the states that are stable or nearly so in a larger supercell, of 160 atoms whose images lie 12.6 Å apart, and corrected them likewise. That changed their energies by −0.08 eV at +3, −0.05 eV at +1, −0.04 eV at 0, −0.04 eV at −1, −0.06 eV at −2 and −0.22 eV at −3. One more state was run in that cell, but at a charge of +2, a carrier that was held in the first cell didn't stay localised there by our test, which can be too strict, so its energy is less sure. HSE06 wasn't run in that cell, and its energies at those charges are given the same changes. Any other charge takes the change of the nearest one that was repeated.", "As the Fermi level rises through the gap, the defect's charge goes from +3 to +1, then 0, then −1, then −3. (+3/+1) lies 0.60 eV above the valence-band top and 5.93 eV below the conduction-band bottom. It takes more than one electron at once (negative U), and there the charge +2 lies 0.81 eV higher. (+1/0) lies 2.39 eV above the valence-band top and 4.15 eV below the conduction-band bottom. (0/−1) lies 3.85 eV above the valence-band top and 2.69 eV below the conduction-band bottom. (−1/−3) lies 5.73 eV above the valence-band top and 0.81 eV below the conduction-band bottom. It takes more than one electron at once (negative U), and there the charge −2 lies 0.60 eV higher.", "At a charge of −3, it has 6 Mg at 2.03 to 2.07 Å, and one O atom has moved 3.2 Å away from it. At a charge of −1, it has 1 O at 1.44 Å, and one O atom has moved 0.9 Å away from it. At a charge of 0, with one unpaired electron and 79% of the atoms' spin on one N and one O, it has 1 O at 1.32 Å, and one O atom has moved 0.7 Å away from it. At a charge of +1, with two unpaired electrons and 80% of the atoms' spin on one N and one O, it has 1 O at 1.22 Å. At a charge of +3, it has 3 O at 1.40 Å, and one Mg atom has moved 1.0 Å away from it.", "The defect's own relaxation in HSE06 gained 0.04 eV at +3, 0.20 eV at +2, 0.06 eV at +1, 0.03 eV at 0, 0.01 eV at −1, 0.01 eV at −2 and 0.01 eV at −3.", "At a charge of −1 the defect can capture a hole from the valence-band top, which frees 3.85 eV. The atoms then move, by 2.3 amu^½ Å in mass-weighted distance, and give 1.62 eV to phonons, so the emission peaks at 2.23 eV. Of that relaxation, 0.51 eV is the correction for the cell's size, mostly for the ions' polarisation beyond it. The motion and its forces are only those within the cell. By the forces that set off that motion, the phonons' mean energy is 90 meV, and so the Huang–Rhys factor is 18. That makes the band 0.90 eV wide at half its height in the cold, and 0.93 eV at 300 K. The two states' parabolas cross 0.76 eV up, which is the classical barrier to capture without light. Any error in HSE06's gap passes into these energies. Stiff modes rule the phonons' mean energy, so the Huang–Rhys factor is a lower bound. This hybrid's light, as it's calculated here, wasn't checked against measurement.", "The study stops at a charge of +3, though the defect may have more electrons to lose. So a level may be missing where the Fermi level is low.", "In the study in r²SCAN, the last hole at a charge of +3 is bound hardly more deeply, if at all, than one that traps itself in the perfect crystal, which gains 0.33 eV with its self-interaction avoided. So it may belong or pass to the host, and that charge may not be stable. HSE06 often makes so wide a gap too narrow, by a few tenths of an eV or, in the widest, by over 2 eV, so levels may lie further from one edge or both than is given, and one just inside the true gap may be missed.", "The search can miss holes that are trapped on separate anions, and the hybrid was given a further start for them only where its notes say so, on one choice of atoms. So a state with several holes may lie lower than any here, by some tenths of an eV or more, which would move or add levels on the valence band's side."], "on DD-RSH-CAM": ["Our DFT code then relaxed the perfect cell and nine of the defect's structures in DD-RSH-CAM, on the same lattice. The perfect cell's atoms hardly moved. The valence-band top is the perfect cell's highest level, moved by DD-RSH-CAM's step from its k-point to the true top, and the gap of 8.5 eV is DD-RSH-CAM's by our DFT code. DD-RSH-CAM's share of exact exchange falls from 100% at short range to 33% at long range, which is the inverse of the crystal's electronic permittivity, and is half way between at 0.3 Å.", "At each structure's end our DFT code searched for a lower electronic state, with the net spin free. The atoms were held in that search, so it can miss a state that is lower only once they have moved. For the states that count it found none more than 0.03 eV lower.", "Last, this hybrid relaxed the defect straight from each supplied structure. At −2 and −3 that gave the state that counts, whose gain on relaxing is from there.", "With r²SCAN, VASP also relaxed the states that are stable or nearly so in a larger supercell, of 160 atoms whose images lie 12.6 Å apart, and corrected them likewise. That changed their energies by −0.08 eV at +3, −0.05 eV at +1, −0.04 eV at 0, −0.04 eV at −1, −0.06 eV at −2 and −0.22 eV at −3. One more state was run in that cell, but at a charge of +2, a carrier that was held in the first cell didn't stay localised there by our test, which can be too strict, so its energy is less sure. DD-RSH-CAM wasn't run in that cell, and its energies at those charges are given the same changes. Any other charge takes the change of the nearest one that was repeated.", "As the Fermi level rises through the gap, the defect's charge goes from +3 to +1, then 0, then −1, then −3. (+3/+1) lies 2.01 eV above the valence-band top and 6.52 eV below the conduction-band bottom. It takes more than one electron at once (negative U), and there the charge +2 lies 1.04 eV higher. (+1/0) lies 3.79 eV above the valence-band top and 4.73 eV below the conduction-band bottom. (0/−1) lies 5.32 eV above the valence-band top and 3.20 eV below the conduction-band bottom. (−1/−3) lies 7.03 eV above the valence-band top and 1.49 eV below the conduction-band bottom. It takes more than one electron at once (negative U), and there the charge −2 lies 0.58 eV higher.", "That puts (+3/+1) 6.19 eV, (+1/0) 4.06 eV, (0/−1) 2.60 eV and (−1/−3) 0.74 eV below HSE06's conduction-band bottom.", "At a charge of −3, it has 6 Mg at 2.03 to 2.08 Å, and one O atom has moved 3.2 Å away from it. At a charge of 0, with one unpaired electron and 59% of the atoms' spin on one N, it has 1 O at 1.31 Å, and one O atom has moved 0.7 Å away from it. At a charge of +1, with two unpaired electrons and 83% of the atoms' spin on one N and one O, it has 1 O at 1.21 Å. At a charge of +3, it has 3 O at 1.38 Å, and one Mg atom has moved 1.0 Å away from it.", "The defect's own relaxation in DD-RSH-CAM gained 0.15 eV at +3, 0.79 eV at +2, 0.15 eV at +1, 0.06 eV at 0, 0.03 eV at −1, 0.01 eV at −2 and 0.01 eV at −3.", "At a charge of +1 the defect can capture an electron from the conduction-band bottom, which frees 4.73 eV. The atoms then move, by 1.2 amu^½ Å in mass-weighted distance, and give 1.62 eV to phonons, so the emission peaks at 3.12 eV. Of that relaxation, 0.53 eV is the correction for the cell's size, mostly for the ions' polarisation beyond it. The motion and its forces are only those within the cell. By the forces that set off that motion, the phonons' mean energy is 144 meV, and so the Huang–Rhys factor is 11. That makes the band 1.14 eV wide at half its height in the cold, and 1.14 eV at 300 K. The two states' parabolas cross 1.5 eV up, which is the classical barrier to capture without light. Any error in DD-RSH-CAM's gap passes into these energies. Stiff modes rule the phonons' mean energy, so the Huang–Rhys factor is a lower bound. This hybrid's light, as it's calculated here, wasn't checked against measurement.", "The study stops at a charge of +3, though the defect may have more electrons to lose. So a level may be missing where the Fermi level is low.", "In the study in r²SCAN, the last hole at a charge of +3 is bound hardly more deeply, if at all, than one that traps itself in the perfect crystal, which gains 0.33 eV with its self-interaction avoided. So it may belong or pass to the host, and that charge may not be stable. In our tests on oxides of Zn, Cd or main-group metals, DD-RSH-CAM's gap was usually wider than the measured one, in nine of them by 0.7 eV on average. So this gap may be too wide, and levels may lie nearer one edge or both than is given.", "The search can miss holes that are trapped on separate anions, and the hybrid was given a further start for them only where its notes say so, on one choice of atoms. So a state with several holes may lie lower than any here, by some tenths of an eV or more, which would move or add levels on the valence band's side."]}, "run_times": ["HSE06 single point, with a search for lower states, in our DFT code, 2 runs (78 to 79 atoms): 170 to 1,039 s each on 8 vCPUs (AMD EPYC, Intel Xeon).", "HSE06 relaxation, with a search for lower states, in our DFT code, 9 runs (78 to 79 atoms): 84 to 3,456 s each on 8 vCPUs (AMD EPYC, Intel Xeon).", "HSE06 band edges of the host in our DFT code (2 atoms): 5 s on 16 vCPUs (AMD EPYC).", "DD-RSH-CAM single point, with a search for lower states, in our DFT code, 2 runs (78 to 79 atoms): 275 to 3,060 s each on 8 vCPUs (AMD EPYC, Intel Xeon).", "DD-RSH-CAM relaxation, with a search for lower states, in our DFT code, 8 runs (78 to 79 atoms): 141 to 2,343 s each on 8 vCPUs (AMD EPYC, Intel Xeon).", "DD-RSH-CAM band edges of the host in our DFT code (2 atoms): 6 s on 16 vCPUs (AMD EPYC).", "HSE06 relaxation, with a search for lower states, in our DFT code, 2 runs (79 atoms): 14 to 21 s each on one H100.", "DD-RSH-CAM relaxation, with a search for lower states, in our DFT code, 2 runs (79 atoms): 20 to 27 s each on one H100.", "HSE06 single point of a reference in our DFT code (2 atoms): 6 s on 8 vCPUs (AMD EPYC).", "r²SCAN single point, with a search for lower states, in our DFT code, 6 runs (78 to 79 atoms): 38 to 207 s each on 8 vCPUs (AMD EPYC, AMD EPYC 9755, Intel Xeon).", "r²SCAN single point of a reference in our DFT code (2 atoms): 3 s on 8 vCPUs (AMD EPYC).", "G₀W₀ of the host in our DFT code (2 atoms): 4 s on 32 vCPUs (AMD EPYC).", "G₀W₀ of a doped supercell in our DFT code (79 atoms): 105 s on 16 vCPUs (Intel Xeon)."]}